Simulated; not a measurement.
{"formula": "Ti12CuIn3", "space_group": "P4/mmm", "property": "Bader charges", "method": {"name": "r²SCAN, with Bader's analysis of the density", "program": "our DFT code", "known_error": "In our tests on over 100 crystals, our DFT code's and VASP's mean charges of an element differed by 0.01 e in the median, and by about 0.3 e at most, in perchlorates, where our DFT code's match a calculation with all the electrons."}, "notes": ["Sites are numbered by element in the order of the structure's list, and are given only where an element's atoms differ by 0.05 e or more.", "A Bader charge is not an oxidation state: in a salt it's usually smaller, and in an alloy it also counts how the atoms share the space.", "Our own script averages the atoms' charges, and gives any maximum of the density on a bond between two like atoms of a non-metal or metalloid to those atoms.", "Electrons between the atoms, as in an electride, count as an atom's unless the density has a maximum there.", "The remaining notes are on the crystal's structure and ground state.", "r²SCAN can give a metal moments that are too large, or that the real one lacks, and can choose the wrong order."], "caution": "The crystal's structure or ground state is in some doubt; see the notes after the results.", "structure": {"cell": {"a": 4.168, "c": 16.377}, "sites": [["Ti", "1a", 0, 0, 0], ["Ti", "1b", 0, 0, 0.5], ["Ti", "2g", 0, 0, 0.2375], ["Ti", "4i", 0, 0.5, 0.1115], ["Ti", "4i", 0, 0.5, 0.3688], ["Cu", "1c", 0.5, 0.5, 0], ["In", "1d", 0.5, 0.5, 0.5], ["In", "2h", 0.5, 0.5, 0.2401]], "relaxed_in": "r²SCAN", "starting_structure": "a calculated one from the Alexandria database"}, "values": {"mean_charges_e": {"Ti": 0.57, "Cu": -1.83, "In": -1.68}, "charges_of_unlike_sites_e": {"Ti1": 0.4, "Ti2": 0.6, "Ti3": 0.58, "Ti4": 0.62, "Ti5": 0.56}, "mean_basin_volumes_Å3": {"Ti": 15.0, "Cu": 21.6, "In": 27.8}}, "ground_state": {"method": "r²SCAN", "program": "our DFT code", "energy_above_hull_meV_per_atom": 41, "magnetic_order": "ferrimagnetic", "kind_of_order_is_decided_in_this_method": false}, "notes_on_the_results": {"notes": ["The remaining notes are on the crystal's structure and ground state.", "The magnetic order is undecided, since the runs disagree on how the lowest states rank."]}, "run_times": {"this_property": ["Our DFT code, r²SCAN single point with Bader charges (16 atoms, 726 k-points, spin-polarised): 79 s on 16 vCPUs (AMD EPYC)."]}}